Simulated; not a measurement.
{"formula": "CuCdAlS3", "space_group": "Cm", "property": "surface energy and band edges", "of": {"face": "(0 1 0)", "termination": "CuCdAlS3, with CuCdAlS3 at 1.92 Å beneath it as cut"}, "method": {"name": "r²SCAN on a slab, with HSE06 for the band edges that are marked so", "program": "dft", "known_error": "In our tests on ten faces, ionisation energies were on average 0.4 eV off in HSE06 and 0.8 in r²SCAN, and up to 1.1 and 1.7 too low (MgO), and seven faces' affinities 0.3 and 0.4 eV off on average, and up to 0.9 and 1.2; the surface energy is untested."}, "notes": ["The cut breaks 3.1 Al–S (2.33 Å), 3.1 Cd–S (2.53 Å) and 3.1 Cu–S (2.28 Å) bonds per nm², for the two new faces together.", "The slab is bare and stoichiometric. A learned potential (PET-OMat) chose its cut and starting positions, from which r²SCAN relaxed it, with its middle held. A reconstruction may have been missed.", "The remaining notes are on the crystal's structure and ground state.", "r²SCAN puts Cu's and Ag's filled d levels too high, so such a compound's gap is typically 0.6 to 1.1 eV too narrow, and can close."], "structure": {"cell": {"a": 12.811, "b": 3.834, "c": 5.531, "beta": 115.36}, "sites": [["Cu", "2a", 0, 0, 0], ["Cd", "2a", 0.331, 0, 0.3161], ["Al", "2a", 0.6573, 0, 0.632], ["S", "2a", 0.1497, 0, 0.8632], ["S", "2a", 0.5083, 0, 0.2315], ["S", "2a", 0.8283, 0, 0.6111]], "relaxed_in": "r²SCAN", "starting_structure": "a calculated one, made by putting other elements into a structure from the Materials Project or the Crystallography Open Database and relaxing it with the learned potential PET-OMat", "slab": {"atoms": 54, "thickness_A": 17.3, "surface_cell": {"a": 5.53, "b": 11.58, "gamma": 89.8}}}, "values": {"surface_energy_J_per_m2": 0.5, "ionisation_energy_eV": 5.07, "electron_affinity_eV": 3.99, "ionisation_energy_hse06_eV": 5.75, "electron_affinity_hse06_eV": 3.82, "gap_at_face_eV": 1.08, "tensile_surface_stress_averaged_over_directions_N_per_m": 0.3, "outer_atoms_move_out_from_slab_middle_A": {"Cd": -0.35, "S": {"least": -0.03, "greatest": 0.31}, "Cu": -0.56, "Al": -0.53}}, "ground_state": {"method": "r²SCAN", "program": "dft", "energy_above_hull_meV_per_atom": 28, "magnetic_order": "none"}, "run_times": {"this_property": ["The learned potential PET-OMat, first guess at the structure, which DFT may not use (6 atoms): 15 s on 4 vCPUs (AMD EPYC).", "The learned potential PET-OMat, screening and relaxations of candidate slabs, 5 runs (at most 128 atoms): from 47 s (1 face) to 2.4 min (14 faces) on 16 vCPUs, summing to 6.2 min.", "r²SCAN relaxation in a fixed cell, 2 runs (6 k-points, cell with vacuum, 6 steps): 31 s (36 atoms) and 40 s (54 atoms) on 16 vCPUs (AMD EPYC).", "r²SCAN single point, 19 runs: from 23 s (36 atoms, 8 k-points, cell with vacuum) to 5.6 min (72 atoms, 54 k-points, cell with vacuum) on 16 vCPUs (AMD EPYC), summing to 30 min.", "r²SCAN single point, 9 runs: from 11 s (6 atoms, 104 k-points) to 51 s (24 atoms, 24 k-points, cell with vacuum) on 4 vCPUs (AMD EPYC), summing to 3.2 min.", "r²SCAN single point with band energies (54 atoms, 8 k-points, bands at 22 k-points, cell with vacuum): 90 s on 16 vCPUs (AMD EPYC).", "r²SCAN single point with band energies, 2 runs (6 atoms, bands at 1 k-point): 8 s (72 k-points) and 11 s (135 k-points) on 4 vCPUs (AMD EPYC).", "HSE06 single point with band energies (6 atoms, 135 k-points, bands at 1 k-point): 24 s on 16 vCPUs (AMD EPYC).", "HSE06 single point (36 atoms, 6 k-points, cell with vacuum): 11 min on 16 vCPUs (AMD EPYC).", "Together these used 14 vCPU-hours.", "These runs were for 7 cuts of its faces together."]}}